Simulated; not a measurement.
{"formula": "TmAl2", "space_group": "Fd-3m", "property": "surface energy and work function", "of": {"face": "(1 0 0)", "termination": "half a plane of Al, with Tm at 0.97 Å beneath it as cut"}, "method": {"name": "r²SCAN on a slab", "program": "our DFT code", "known_error": "In our r²SCAN tests, work functions were 0.2 eV too low on average and up to 0.7 (37 faces of 16 crystals), and five elements' mean surface energies within 21% of measurement; compounds' are untested."}, "notes": ["The surface stress is rough: in our test on one face of a metal, it went from 0.8 to 1.9 N/m with the mesh and the thickness.", "The cut leaves half of one plane on each side, and a face that ends in a whole plane can have very different values.", "The cut breaks 33.2 Tm–Al (3.22 Å), 13.3 Al–Al (2.74 Å) and 6.6 Tm–Tm (3.36 Å) bonds per nm², for the two new faces together.", "The slab is bare and stoichiometric. A learned potential (PET-OMat) chose its cut and starting positions, from which r²SCAN relaxed it. A reconstruction may have been missed, and no other thickness was tried.", "The remaining notes are on the crystal's structure and ground state.", "Tm is calculated as trivalent, with its 4f electrons held in the core, so their moment and levels are left out. Its PAW file is pslibrary's, regenerated with an added f projector that was set by agreement with VASP."], "caution": "The crystal's structure or ground state is in some doubt; see the notes after the results.", "structure": {"origin_choice": 2, "cell": {"a": 7.756}, "sites": [["Tm", "8a", 0.125, 0.125, 0.125], ["Al", "16d", 0.5, 0.5, 0.5]], "relaxed_in": "r²SCAN", "starting_structure": "a calculated one from the Materials Project", "slab": {"atoms": 48, "thickness_A": 15.5, "surface_cell": {"a": 5.48, "b": 10.97, "gamma": 90.0}}}, "values": {"surface_energy_J_per_m2": 1.57, "work_function_eV": 3.72, "tensile_surface_stress_averaged_over_directions_N_per_m": 1.7, "outer_atoms_move_out_from_slab_middle_A": {"Al": -0.09}}, "ground_state": {"method": "r²SCAN", "program": "our DFT code", "energy_above_hull_meV_per_atom": 0, "magnetic_order_without_4f_moments": "none"}, "notes_on_the_results": {"notes": ["Another cut of this face gives 1.63 J/m², as the mean of its two sides.", "Another cut of this face gives 1.54 J/m².", "The remaining notes are on the crystal's structure and ground state.", "Learned potentials relaxed some other structures of this formula and put them higher, and DFT didn't calculate them, so one may still be lower."]}, "run_times": {"this_property": ["The learned potential PET-OMat, first guess at the structure, which DFT may not use (6 atoms): 8 s on 4 vCPUs (AMD EPYC).", "The learned potential PET-OMat, screening and relaxations of candidate slabs, 3 runs (at most 112 atoms): from 28 s (1 face) to 75 s (7 faces) on 16 vCPUs, summing to 2.3 min.", "Our DFT code, r²SCAN relaxation in a fixed cell, 7 runs (cell with vacuum): from 9 s (18 atoms, 49 k-points, 4 steps) to 40 s (36 atoms, 28 k-points, 4 steps) on 16 vCPUs (AMD EPYC), summing to 3.4 min.", "Our DFT code, r²SCAN single point, 10 runs: from 13 s (18 atoms, 100 k-points, cell with vacuum) to 71 s (36 atoms, 60 k-points, cell with vacuum) on 16 vCPUs, summing to 5.5 min.", "Our DFT code, r²SCAN single point, 3 runs (6 atoms): from 34 s (1,500 k-points) to 67 s (1,680 k-points) on 4 vCPUs (AMD EPYC), summing to 2.3 min.", "Together these used 3.1 vCPU-hours.", "These runs were for 7 cuts of its faces together."]}}